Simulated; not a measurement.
{"formula": "BaCu(SeO3)2", "space_group": "C2/c", "property": "Raman spectrum", "method": {"name": "harmonic modes at Γ, from force constants by displacements in r²SCAN", "program": "The DFT code, with our own scripts for the modes and their symmetries", "known_error": "In our tests on 11 magnets with a gap, ten of them with a U, half of 62 measured Raman lines were met within 1.2%, and nine in ten within 3.8%."}, "notes": ["Only a few kinds of bond are examined in naming a mode's motion, so it may also stretch others.", "At third order the DFT code takes a magnet only in a GGA without a U, whose gap is usually far too narrow, and the response may then be several times too large.", "The magnetic order has less symmetry than the atoms, and the modes are averaged over its domains, so any splitting that it causes is left out.", "Scattering by magnons is left out.", "The remaining notes are on the crystal's structure and ground state.", "r²SCAN can choose the wrong magnetic order, or give one to a crystal that really has none."], "caution": "The crystal's structure or ground state is in some doubt; see the notes after the results.", "values": {"lines_allowed_by_symmetry": 27, "strongest_line_cm-1": null, "strongest_line_percent_of_area": null, "strongest_line_efficiency_1e-9_per_cm_per_sr": null, "total_efficiency_1e-9_per_cm_per_sr": null, "lines": [{"frequency_cm-1": 31, "symmetry": "Bg", "kinetic_energy_and_motion": "Ba 50%, Se 27%, O 23%"}, {"frequency_cm-1": 49, "symmetry": "Ag", "kinetic_energy_and_motion": "Ba 72%, Se 17%"}, {"frequency_cm-1": 73, "symmetry": "Ag", "kinetic_energy_and_motion": "O 51%, Se 42%; shifts SeO₃ groups"}, {"frequency_cm-1": 79, "symmetry": "Bg", "kinetic_energy_and_motion": "O 38%, Ba 38%, Se 24%"}, {"frequency_cm-1": 93, "symmetry": "Bg", "kinetic_energy_and_motion": "Se 40%, Ba 31%, O 29%"}, {"frequency_cm-1": 108, "symmetry": "Ag", "kinetic_energy_and_motion": "Se 60%, O 34%; shifts SeO₃ groups"}, {"frequency_cm-1": 112, "symmetry": "Bg", "kinetic_energy_and_motion": "Se 66%, O 32%; shifts SeO₃ groups"}, {"frequency_cm-1": 117, "symmetry": "Ag", "kinetic_energy_and_motion": "Se 50%, O 39%; shifts SeO₃ groups"}, {"frequency_cm-1": 138, "symmetry": "Bg", "kinetic_energy_and_motion": "O 53%, Ba 28%, Se 19%"}, {"frequency_cm-1": 146, "symmetry": "Ag", "kinetic_energy_and_motion": "O 73%, Se 25%; turns SeO₃ groups"}, {"frequency_cm-1": 156, "symmetry": "Bg", "kinetic_energy_and_motion": "Ba 43%, O 41%, Se 16%"}, {"frequency_cm-1": 218, "symmetry": "Ag", "kinetic_energy_and_motion": "O 90%; turns SeO₃ groups"}, {"frequency_cm-1": 231, "symmetry": "Bg", "kinetic_energy_and_motion": "O 88%; turns SeO₃ groups"}, {"frequency_cm-1": 271, "symmetry": "Bg", "kinetic_energy_and_motion": "O 74%, Se 23%"}, {"frequency_cm-1": 281, "symmetry": "Ag", "kinetic_energy_and_motion": "O 82%, Se 18%; turns SeO₃ groups"}, {"frequency_cm-1": 362, "symmetry": "Bg", "kinetic_energy_and_motion": "O 88%; bends SeO₃ groups"}, {"frequency_cm-1": 364, "symmetry": "Ag", "kinetic_energy_and_motion": "O 88%; bends SeO₃ groups"}, {"frequency_cm-1": 426, "symmetry": "Ag", "kinetic_energy_and_motion": "O 90%; bends SeO₃ groups"}, {"frequency_cm-1": 429, "symmetry": "Bg", "kinetic_energy_and_motion": "O 89%; bends SeO₃ groups"}, {"frequency_cm-1": 528, "symmetry": "Bg", "kinetic_energy_and_motion": "O 88%; bends SeO₃ groups"}, {"frequency_cm-1": 529, "symmetry": "Ag", "kinetic_energy_and_motion": "O 88%; bends SeO₃ groups"}, {"frequency_cm-1": 654, "symmetry": "Ag", "kinetic_energy_and_motion": "O 83%, Se 17%; stretches Se–O antisymmetrically"}, {"frequency_cm-1": 655, "symmetry": "Bg", "kinetic_energy_and_motion": "O 83%, Se 17%; stretches Se–O antisymmetrically"}, {"frequency_cm-1": 759, "symmetry": "Bg", "kinetic_energy_and_motion": "O 88%; stretches Se–O"}, {"frequency_cm-1": 762, "symmetry": "Ag", "kinetic_energy_and_motion": "O 88%; stretches Se–O"}, {"frequency_cm-1": 840, "symmetry": "Ag", "kinetic_energy_and_motion": "O 85%; stretches Se–O"}, {"frequency_cm-1": 840, "symmetry": "Bg", "kinetic_energy_and_motion": "O 85%; stretches Se–O"}], "optical_modes_by_where_symmetry_allows_them": {"Raman": "13Ag + 14Bg", "infrared": "15Au + 15Bu"}}, "structure": {"cell": {"a": 8.15, "b": 5.156, "c": 15.831, "beta": 90.69}, "sites": [["Ba", "4e", 0, 0.0232, 0.25], ["Cu", "4a", 0, 0, 0], ["Se", "8f", 0.1397, 0.4941, 0.4099], ["O", "8f", 0.0253, 0.2875, 0.0794], ["O", "8f", 0.0414, 0.2118, 0.9034], ["O", "8f", 0.1827, 0.4538, 0.3073]], "relaxed_in": "r²SCAN", "starting_structure": "a measured one from the Crystallography Open Database"}, "ground_state": {"method": "r²SCAN", "program": "dft", "energy_above_hull_meV_per_atom": 0, "magnetic_order": "antiferromagnetic"}, "notes_on_the_results": {"notes": ["The run for the Raman lines' strengths gave no result.", "A separate calculation of its harmonic spectrum, by frozen waves, found no imaginary mode at its own wavevectors.", "The remaining notes are on the crystal's structure and ground state.", "Without a U, the gap in r²SCAN of a compound with moments on an open d shell can be several times too narrow."]}, "run_times": {"this_property": ["r²SCAN finite-difference Γ-point phonons with their ground state (40 atoms, 24 k-points, spin-polarised): 3.0 h on 16 vCPUs (AMD EPYC).", "PBEsol single point (40 atoms, 16 k-points, spin-polarised): 12 s on 16 vCPUs (AMD EPYC).", "PBEsol DFPT Raman tensors and χ⁽²⁾ with their ground state, stopped by an error (40 atoms, 30 k-points, spin-polarised): 21 min on 16 vCPUs (AMD EPYC).", "Together these used 54 vCPU-hours."]}}